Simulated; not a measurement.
{"series": "A free film of HfO2 with faces that come from the fluorite cube's {110}, 8 layers of cations thick, at its crystal's own lattice, with 1 × (O added as a peroxide) on each face of the cell", "what_changes": "the phase and its face", "about": "These values are gathered from the members' own records, and the series may have further members that aren't given here. A pair of members is compared in the methods that have both. The methods disagree on it if two put it in opposite orders, each by more than any stated margin, and it's otherwise too close to tell if one is within that margin. Signs are counted likewise. A percentage is null where the mean size is within the margin. Agreement between methods doesn't show that they're right.", "quantities": [{"quantity": "the mean surface energy of its two faces, against free O2 at 0 K, in J/m²", "methods_and_checks": ["Single points, in VASP unless another code is named, on r²SCAN+rVV10 structures that the learned potential PET-MAD searched, at 0 K with static nuclei. One-shot HSE06 is HSE06's energy and levels on r²SCAN+rVV10's orbitals, without self-consistency. It hasn't been checked against measurements. A search with twice the effort, from another seed, found a lower form, by over 0.02 J/m², in 3 of 34 films with an ending or moved ions that keep their phase. The largest gain was 0.09 J/m², or 8% of their mean surface energy. The records give the forms so found, but a film with no such start may have missed as much."], "members": [{"member": "monoclinic (P2₁/c), (-101)", "r²SCAN+rVV10": 1.886, "r²SCAN": 1.659, "PBEsol": 1.487, "LDA": 1.62, "one-shot HSE06": 1.533, "HSE06": 1.524}, {"member": "monoclinic (P2₁/c), (011)", "r²SCAN+rVV10": 2.004, "r²SCAN": 1.806, "PBEsol": 1.637, "LDA": 1.74, "one-shot HSE06": 1.715, "HSE06": 1.708}, {"member": "monoclinic (P2₁/c), (110)", "r²SCAN+rVV10": 1.923, "r²SCAN": 1.74, "PBEsol": 1.563, "LDA": 1.625, "one-shot HSE06": 1.672, "HSE06": 1.665}, {"member": "polar orthorhombic (Pca2₁), (011)", "note": "A film that we count as having left this phase is 0.34 J/m² lower in r²SCAN+rVV10. Its faces have over 11 μC/cm² of uncancelled charge. Any faces with which it leaves its phase are passed over, so its faces needn't be those that it has at other thicknesses. The bare film that its change counts from is only metastable, 0.36 J/m² over one that has left the phase, in r²SCAN+rVV10."}, {"member": "polar orthorhombic (Pca2₁), (101)", "note": "A film that we count as having left this phase is 0.02 J/m² lower in r²SCAN+rVV10. Its faces have over 11 μC/cm² of uncancelled charge. The bare film that its change counts from is only metastable, 0.27 J/m² over one that has left the phase, in r²SCAN+rVV10."}, {"member": "polar orthorhombic (Pca2₁), (110)", "r²SCAN+rVV10": 2.038, "r²SCAN": 1.84, "PBEsol": 1.642, "LDA": 1.68, "one-shot HSE06": 1.749, "HSE06": 1.74}, {"member": "tetragonal (P4₂/nmc), (100)", "note": "A film that we count as having left this phase is 0.30 J/m² lower in r²SCAN+rVV10. Any faces with which it leaves its phase are passed over, so its faces needn't be those that it has at other thicknesses.", "r²SCAN+rVV10": 1.948, "r²SCAN": 1.743, "PBEsol": 1.549, "LDA": 1.648, "one-shot HSE06": 1.683, "HSE06": 1.679}, {"member": "tetragonal (P4₂/nmc), (112)", "note": "A film that we count as having left this phase is 0.02 J/m² lower in r²SCAN+rVV10. The bare film that its change counts from is only metastable, 0.30 J/m² over one that has left the phase, in r²SCAN+rVV10.", "r²SCAN+rVV10": 1.765, "r²SCAN": 1.549, "PBEsol": 1.398, "LDA": 1.525, "one-shot HSE06": 1.477, "HSE06": 1.474}], "agreement": {"margin": 0.02, "all methods": {"on_each_member's_sign": {"agree": 6, "disagree": 0}, "on_each_pair's_order": {"agree": 12, "disagree": 1, "too_close_to_tell": 2}}, "r²SCAN against r²SCAN+rVV10": {"on_each_member's_sign": {"agree": 6, "disagree": 0}, "on_each_pair's_order": {"agree": 14, "disagree": 0, "too_close_to_tell": 1}, "mean_difference": -0.204, "mean_absolute_difference_as_percent_of_the_mean_size": 10.6, "mean_absolute_difference_in_changes_between_members_as_percent_of_their_mean_size": 16.1}, "PBEsol against r²SCAN+rVV10": {"on_each_member's_sign": {"agree": 6, "disagree": 0}, "on_each_pair's_order": {"agree": 13, "disagree": 0, "too_close_to_tell": 2}, "mean_difference": -0.381, "mean_absolute_difference_as_percent_of_the_mean_size": 19.8, "mean_absolute_difference_in_changes_between_members_as_percent_of_their_mean_size": 18.3}, "LDA against r²SCAN+rVV10": {"on_each_member's_sign": {"agree": 6, "disagree": 0}, "on_each_pair's_order": {"agree": 13, "disagree": 1, "too_close_to_tell": 1}, "mean_difference": -0.288, "mean_absolute_difference_as_percent_of_the_mean_size": 14.9, "mean_absolute_difference_in_changes_between_members_as_percent_of_their_mean_size": 41.9}, "one-shot HSE06 against r²SCAN+rVV10": {"on_each_member's_sign": {"agree": 6, "disagree": 0}, "on_each_pair's_order": {"agree": 14, "disagree": 0, "too_close_to_tell": 1}, "mean_difference": -0.289, "mean_absolute_difference_as_percent_of_the_mean_size": 15.0, "mean_absolute_difference_in_changes_between_members_as_percent_of_their_mean_size": 33.4}, "HSE06 against r²SCAN+rVV10": {"on_each_member's_sign": {"agree": 6, "disagree": 0}, "on_each_pair's_order": {"agree": 14, "disagree": 0, "too_close_to_tell": 1}, "mean_difference": -0.296, "mean_absolute_difference_as_percent_of_the_mean_size": 15.3, "mean_absolute_difference_in_changes_between_members_as_percent_of_their_mean_size": 35.1}}}, {"quantity": "the film's energy over the compound's usual crystal, against free O2 at 0 K, in meV per cation", "methods_and_checks": ["Single points, in VASP unless another code is named, on r²SCAN+rVV10 structures that the learned potential PET-MAD searched, at 0 K with static nuclei. One-shot HSE06 is HSE06's energy and levels on r²SCAN+rVV10's orbitals, without self-consistency. It hasn't been checked against measurements. A search with twice the effort, from another seed, found a lower form, by over 0.02 J/m², in 3 of 34 films with an ending or moved ions that keep their phase. The largest gain was 0.09 J/m², or 8% of their mean surface energy. The records give the forms so found, but a film with no such start may have missed as much."], "members": [{"member": "monoclinic (P2₁/c), (-101)", "r²SCAN+rVV10": 510.5, "r²SCAN": 449.0, "PBEsol": 402.3, "LDA": 438.3, "one-shot HSE06": 415.0, "HSE06": 412.4}, {"member": "monoclinic (P2₁/c), (011)", "r²SCAN+rVV10": 582.7, "r²SCAN": 525.1, "PBEsol": 476.1, "LDA": 505.9, "one-shot HSE06": 498.8, "HSE06": 496.6}, {"member": "monoclinic (P2₁/c), (110)", "r²SCAN+rVV10": 568.3, "r²SCAN": 514.0, "PBEsol": 461.8, "LDA": 480.1, "one-shot HSE06": 494.0, "HSE06": 491.9}, {"member": "polar orthorhombic (Pca2₁), (011)", "note": "A film that we count as having left this phase is 0.34 J/m² lower in r²SCAN+rVV10. Its faces have over 11 μC/cm² of uncancelled charge. Any faces with which it leaves its phase are passed over, so its faces needn't be those that it has at other thicknesses. The bare film that its change counts from is only metastable, 0.36 J/m² over one that has left the phase, in r²SCAN+rVV10.", "r²SCAN+rVV10": 668.6, "r²SCAN": 622.2, "PBEsol": 566.4, "LDA": 583.0, "one-shot HSE06": 605.9, "HSE06": 603.8}, {"member": "polar orthorhombic (Pca2₁), (101)", "note": "A film that we count as having left this phase is 0.02 J/m² lower in r²SCAN+rVV10. Its faces have over 11 μC/cm² of uncancelled charge. The bare film that its change counts from is only metastable, 0.27 J/m² over one that has left the phase, in r²SCAN+rVV10.", "r²SCAN+rVV10": 664.4, "r²SCAN": 617.9, "PBEsol": 560.7, "LDA": 574.1, "one-shot HSE06": 595.0, "HSE06": 592.7}, {"member": "polar orthorhombic (Pca2₁), (110)", "r²SCAN+rVV10": 625.1, "r²SCAN": 585.5, "PBEsol": 527.3, "LDA": 526.9, "one-shot HSE06": 569.8, "HSE06": 567.7}, {"member": "tetragonal (P4₂/nmc), (100)", "note": "A film that we count as having left this phase is 0.30 J/m² lower in r²SCAN+rVV10. Any faces with which it leaves its phase are passed over, so its faces needn't be those that it has at other thicknesses.", "r²SCAN+rVV10": 686.6, "r²SCAN": 647.4, "PBEsol": 579.2, "LDA": 587.3, "one-shot HSE06": 638.4, "HSE06": 636.5}, {"member": "tetragonal (P4₂/nmc), (112)", "note": "A film that we count as having left this phase is 0.02 J/m² lower in r²SCAN+rVV10. The bare film that its change counts from is only metastable, 0.30 J/m² over one that has left the phase, in r²SCAN+rVV10.", "r²SCAN+rVV10": 628.5, "r²SCAN": 586.9, "PBEsol": 531.4, "LDA": 547.2, "one-shot HSE06": 574.5, "HSE06": 572.8}], "agreement": {"margin": 3.0, "all methods": {"on_each_member's_sign": {"agree": 8, "disagree": 0}, "on_each_pair's_order": {"agree": 27, "disagree": 0, "too_close_to_tell": 1}}, "r²SCAN against r²SCAN+rVV10": {"on_each_member's_sign": {"agree": 8, "disagree": 0}, "on_each_pair's_order": {"agree": 27, "disagree": 0, "too_close_to_tell": 1}, "mean_difference": -48.3, "mean_absolute_difference_as_percent_of_the_mean_size": 7.8, "mean_absolute_difference_in_changes_between_members_as_percent_of_their_mean_size": 14.3}, "PBEsol against r²SCAN+rVV10": {"on_each_member's_sign": {"agree": 8, "disagree": 0}, "on_each_pair's_order": {"agree": 28, "disagree": 0}, "mean_difference": -104.0, "mean_absolute_difference_as_percent_of_the_mean_size": 16.8, "mean_absolute_difference_in_changes_between_members_as_percent_of_their_mean_size": 7.1}, "LDA against r²SCAN+rVV10": {"on_each_member's_sign": {"agree": 8, "disagree": 0}, "on_each_pair's_order": {"agree": 28, "disagree": 0}, "mean_difference": -86.5, "mean_absolute_difference_as_percent_of_the_mean_size": 14.0, "mean_absolute_difference_in_changes_between_members_as_percent_of_their_mean_size": 16.5}, "one-shot HSE06 against r²SCAN+rVV10": {"on_each_member's_sign": {"agree": 8, "disagree": 0}, "on_each_pair's_order": {"agree": 28, "disagree": 0}, "mean_difference": -67.9, "mean_absolute_difference_as_percent_of_the_mean_size": 11.0, "mean_absolute_difference_in_changes_between_members_as_percent_of_their_mean_size": 27.5}, "HSE06 against r²SCAN+rVV10": {"on_each_member's_sign": {"agree": 8, "disagree": 0}, "on_each_pair's_order": {"agree": 28, "disagree": 0}, "mean_difference": -70.0, "mean_absolute_difference_as_percent_of_the_mean_size": 11.4, "mean_absolute_difference_in_changes_between_members_as_percent_of_their_mean_size": 27.8}}}, {"quantity": "the film's gap, in eV", "methods_and_checks": ["Single points, in VASP unless another code is named, on r²SCAN+rVV10 structures that the learned potential PET-MAD searched, at 0 K with static nuclei. One-shot HSE06 is HSE06's energy and levels on r²SCAN+rVV10's orbitals, without self-consistency. The crystals' ionisation energies in HSE06, one-shot or self-consistent, against 9 from photoemission on oxides and GaN: 7% off on average (our mark is 10%), and 3 are too large in size; the changes between them are 71% off (mark 50%), and 24 of 27 go the right way. This missed our marks. A search with twice the effort, from another seed, found a lower form, by over 0.02 J/m², in 3 of 34 films with an ending or moved ions that keep their phase. The largest gain was 0.09 J/m², or 8% of their mean surface energy. The records give the forms so found, but a film with no such start may have missed as much. One-shot gaps are wider than self-consistent ones by 10% in TiO2, 32% in CeO2, and within 5% of them in our other compounds that had both."], "members": [{"member": "monoclinic (P2₁/c), (-101)", "r²SCAN+rVV10": 3.65, "one-shot HSE06": 4.99, "HSE06": 4.83}, {"member": "monoclinic (P2₁/c), (011)", "r²SCAN+rVV10": 4.18, "one-shot HSE06": 5.49, "HSE06": 5.39}, {"member": "monoclinic (P2₁/c), (110)", "r²SCAN+rVV10": 4.09, "one-shot HSE06": 5.52, "HSE06": 5.38}, {"member": "polar orthorhombic (Pca2₁), (011)", "note": "A film that we count as having left this phase is 0.34 J/m² lower in r²SCAN+rVV10. Its faces have over 11 μC/cm² of uncancelled charge. Any faces with which it leaves its phase are passed over, so its faces needn't be those that it has at other thicknesses. The bare film that its change counts from is only metastable, 0.36 J/m² over one that has left the phase, in r²SCAN+rVV10.", "r²SCAN+rVV10": 3.25, "one-shot HSE06": 4.54, "HSE06": 4.32}, {"member": "polar orthorhombic (Pca2₁), (101)", "note": "A film that we count as having left this phase is 0.02 J/m² lower in r²SCAN+rVV10. Its faces have over 11 μC/cm² of uncancelled charge. The bare film that its change counts from is only metastable, 0.27 J/m² over one that has left the phase, in r²SCAN+rVV10.", "r²SCAN+rVV10": 1.86, "one-shot HSE06": 3.27, "HSE06": 2.99}, {"member": "polar orthorhombic (Pca2₁), (110)", "r²SCAN+rVV10": 4.08, "one-shot HSE06": 5.39, "HSE06": 5.24}, {"member": "tetragonal (P4₂/nmc), (100)", "note": "A film that we count as having left this phase is 0.30 J/m² lower in r²SCAN+rVV10. Any faces with which it leaves its phase are passed over, so its faces needn't be those that it has at other thicknesses.", "r²SCAN+rVV10": 4.06, "one-shot HSE06": 5.36, "HSE06": 5.25}, {"member": "tetragonal (P4₂/nmc), (112)", "note": "A film that we count as having left this phase is 0.02 J/m² lower in r²SCAN+rVV10. The bare film that its change counts from is only metastable, 0.30 J/m² over one that has left the phase, in r²SCAN+rVV10.", "r²SCAN+rVV10": 4.12, "one-shot HSE06": 5.61, "HSE06": 5.49}], "agreement": {"margin": 0.05, "all methods": {"on_each_member's_sign": {"agree": 8, "disagree": 0}, "on_each_pair's_order": {"agree": 21, "disagree": 1, "too_close_to_tell": 6}}, "one-shot HSE06 against r²SCAN+rVV10": {"on_each_member's_sign": {"agree": 8, "disagree": 0}, "on_each_pair's_order": {"agree": 21, "disagree": 1, "too_close_to_tell": 6}, "mean_difference": 1.36, "mean_absolute_difference_as_percent_of_the_mean_size": 37.1, "mean_absolute_difference_in_changes_between_members_as_percent_of_their_mean_size": 10.9}, "HSE06 against r²SCAN+rVV10": {"on_each_member's_sign": {"agree": 8, "disagree": 0}, "on_each_pair's_order": {"agree": 21, "disagree": 1, "too_close_to_tell": 6}, "mean_difference": 1.2, "mean_absolute_difference_as_percent_of_the_mean_size": 32.8, "mean_absolute_difference_in_changes_between_members_as_percent_of_their_mean_size": 14.0}}}, {"quantity": "the crystal's ionisation energy through the film's faces, as their mean, in eV", "methods_and_checks": ["Single points, in VASP unless another code is named, on r²SCAN+rVV10 structures that the learned potential PET-MAD searched, at 0 K with static nuclei. One-shot HSE06 is HSE06's energy and levels on r²SCAN+rVV10's orbitals, without self-consistency. The crystals' ionisation energies in HSE06, one-shot or self-consistent, against 9 from photoemission on oxides and GaN: 7% off on average (our mark is 10%), and 3 are too large in size; the changes between them are 71% off (mark 50%), and 24 of 27 go the right way. This missed our marks. A search with twice the effort, from another seed, found a lower form, by over 0.02 J/m², in 3 of 34 films with an ending or moved ions that keep their phase. The largest gain was 0.09 J/m², or 8% of their mean surface energy. The records give the forms so found, but a film with no such start may have missed as much. One-shot gaps are wider than self-consistent ones by 10% in TiO2, 32% in CeO2, and within 5% of them in our other compounds that had both."], "members": [{"member": "monoclinic (P2₁/c), (-101)", "r²SCAN+rVV10": 8.37, "one-shot HSE06": 9.1, "HSE06": 9.18}, {"member": "monoclinic (P2₁/c), (011)", "r²SCAN+rVV10": 7.69, "one-shot HSE06": 8.42, "HSE06": 8.43}, {"member": "monoclinic (P2₁/c), (110)", "r²SCAN+rVV10": 6.62, "one-shot HSE06": 7.36, "HSE06": 7.31}, {"member": "polar orthorhombic (Pca2₁), (011)", "note": "A film that we count as having left this phase is 0.34 J/m² lower in r²SCAN+rVV10. Its faces have over 11 μC/cm² of uncancelled charge. Any faces with which it leaves its phase are passed over, so its faces needn't be those that it has at other thicknesses. The bare film that its change counts from is only metastable, 0.36 J/m² over one that has left the phase, in r²SCAN+rVV10."}, {"member": "polar orthorhombic (Pca2₁), (101)", "note": "A film that we count as having left this phase is 0.02 J/m² lower in r²SCAN+rVV10. Its faces have over 11 μC/cm² of uncancelled charge. The bare film that its change counts from is only metastable, 0.27 J/m² over one that has left the phase, in r²SCAN+rVV10."}, {"member": "polar orthorhombic (Pca2₁), (110)", "r²SCAN+rVV10": 6.74, "one-shot HSE06": 7.49, "HSE06": 7.45}, {"member": "tetragonal (P4₂/nmc), (100)", "note": "A film that we count as having left this phase is 0.30 J/m² lower in r²SCAN+rVV10. Any faces with which it leaves its phase are passed over, so its faces needn't be those that it has at other thicknesses.", "r²SCAN+rVV10": 7.07, "one-shot HSE06": 7.78, "HSE06": 7.77}, {"member": "tetragonal (P4₂/nmc), (112)", "note": "A film that we count as having left this phase is 0.02 J/m² lower in r²SCAN+rVV10. The bare film that its change counts from is only metastable, 0.30 J/m² over one that has left the phase, in r²SCAN+rVV10.", "r²SCAN+rVV10": 7.6, "one-shot HSE06": 8.31, "HSE06": 8.32}], "agreement": {"margin": 0.05, "all methods": {"on_each_member's_sign": {"agree": 6, "disagree": 0}, "on_each_pair's_order": {"agree": 15, "disagree": 0}}, "one-shot HSE06 against r²SCAN+rVV10": {"on_each_member's_sign": {"agree": 6, "disagree": 0}, "on_each_pair's_order": {"agree": 15, "disagree": 0}, "mean_difference": 0.728, "mean_absolute_difference_as_percent_of_the_mean_size": 9.9, "mean_absolute_difference_in_changes_between_members_as_percent_of_their_mean_size": 2.4}, "HSE06 against r²SCAN+rVV10": {"on_each_member's_sign": {"agree": 6, "disagree": 0}, "on_each_pair's_order": {"agree": 15, "disagree": 0}, "mean_difference": 0.728, "mean_absolute_difference_as_percent_of_the_mean_size": 9.9, "mean_absolute_difference_in_changes_between_members_as_percent_of_their_mean_size": 6.0}}}, {"quantity": "the energy of the change from the bare film, against free O2 at 0 K, in eV for each (O added as a peroxide)", "methods_and_checks": ["Single points, in VASP unless another code is named, on r²SCAN+rVV10 structures that the learned potential PET-MAD searched, at 0 K with static nuclei. One-shot HSE06 is HSE06's energy and levels on r²SCAN+rVV10's orbitals, without self-consistency. It hasn't been checked against measurements. A search with twice the effort, from another seed, found a lower form, by over 0.02 J/m², in 3 of 34 films with an ending or moved ions that keep their phase. The largest gain was 0.09 J/m², or 8% of their mean surface energy. The records give the forms so found, but a film with no such start may have missed as much."], "members": [{"member": "monoclinic (P2₁/c), (-101)", "r²SCAN+rVV10": 0.078, "r²SCAN": 0.094, "PBEsol": -0.019, "LDA": -0.203, "one-shot HSE06": 0.131, "HSE06": 0.123}, {"member": "monoclinic (P2₁/c), (011)", "r²SCAN+rVV10": 0.046, "r²SCAN": 0.125, "PBEsol": 0.006, "LDA": -0.215, "one-shot HSE06": 0.235, "HSE06": 0.228}, {"member": "monoclinic (P2₁/c), (110)", "r²SCAN+rVV10": 0.054, "r²SCAN": 0.182, "PBEsol": 0.078, "LDA": -0.223, "one-shot HSE06": 0.37, "HSE06": 0.366}, {"member": "polar orthorhombic (Pca2₁), (011)", "note": "A film that we count as having left this phase is 0.34 J/m² lower in r²SCAN+rVV10. Its faces have over 11 μC/cm² of uncancelled charge. Any faces with which it leaves its phase are passed over, so its faces needn't be those that it has at other thicknesses. The bare film that its change counts from is only metastable, 0.36 J/m² over one that has left the phase, in r²SCAN+rVV10.", "r²SCAN+rVV10": -0.007, "r²SCAN": 0.108, "PBEsol": -0.012, "LDA": -0.313, "one-shot HSE06": 0.261, "HSE06": 0.256}, {"member": "polar orthorhombic (Pca2₁), (101)", "note": "A film that we count as having left this phase is 0.02 J/m² lower in r²SCAN+rVV10. Its faces have over 11 μC/cm² of uncancelled charge. The bare film that its change counts from is only metastable, 0.27 J/m² over one that has left the phase, in r²SCAN+rVV10.", "r²SCAN+rVV10": -0.426, "r²SCAN": -0.317, "PBEsol": -0.469, "LDA": -0.808, "one-shot HSE06": -0.202, "HSE06": -0.206}, {"member": "polar orthorhombic (Pca2₁), (110)", "r²SCAN+rVV10": -0.08, "r²SCAN": 0.04, "PBEsol": -0.093, "LDA": -0.439, "one-shot HSE06": 0.175, "HSE06": 0.171}, {"member": "tetragonal (P4₂/nmc), (112)", "note": "A film that we count as having left this phase is 0.02 J/m² lower in r²SCAN+rVV10. The bare film that its change counts from is only metastable, 0.30 J/m² over one that has left the phase, in r²SCAN+rVV10.", "r²SCAN+rVV10": -0.732, "r²SCAN": -0.648, "PBEsol": -0.694, "LDA": -0.88, "one-shot HSE06": -0.491, "HSE06": -0.485}], "agreement": {"margin": 0.03, "all methods": {"on_each_member's_sign": {"agree": 2, "disagree": 5}, "on_each_pair's_order": {"agree": 15, "disagree": 3, "too_close_to_tell": 3}}, "r²SCAN against r²SCAN+rVV10": {"on_each_member's_sign": {"agree": 5, "disagree": 1, "too_close_to_tell": 1}, "on_each_pair's_order": {"agree": 16, "disagree": 1, "too_close_to_tell": 4}, "mean_difference": 0.093, "mean_absolute_difference_as_percent_of_the_mean_size": 45.7, "mean_absolute_difference_in_changes_between_members_as_percent_of_their_mean_size": 12.8}, "PBEsol against r²SCAN+rVV10": {"on_each_member's_sign": {"agree": 4, "disagree": 0, "too_close_to_tell": 3}, "on_each_pair's_order": {"agree": 16, "disagree": 0, "too_close_to_tell": 5}, "mean_difference": -0.0194, "mean_absolute_difference_as_percent_of_the_mean_size": 18.3, "mean_absolute_difference_in_changes_between_members_as_percent_of_their_mean_size": 16.3}, "LDA against r²SCAN+rVV10": {"on_each_member's_sign": {"agree": 3, "disagree": 3, "too_close_to_tell": 1}, "on_each_pair's_order": {"agree": 18, "disagree": 0, "too_close_to_tell": 3}, "mean_difference": -0.288, "mean_absolute_difference_as_percent_of_the_mean_size": 141.5, "mean_absolute_difference_in_changes_between_members_as_percent_of_their_mean_size": 26.4}, "one-shot HSE06 against r²SCAN+rVV10": {"on_each_member's_sign": {"agree": 5, "disagree": 1, "too_close_to_tell": 1}, "on_each_pair's_order": {"agree": 15, "disagree": 3, "too_close_to_tell": 3}, "mean_difference": 0.221, "mean_absolute_difference_as_percent_of_the_mean_size": 108.6, "mean_absolute_difference_in_changes_between_members_as_percent_of_their_mean_size": 27.8}, "HSE06 against r²SCAN+rVV10": {"on_each_member's_sign": {"agree": 5, "disagree": 1, "too_close_to_tell": 1}, "on_each_pair's_order": {"agree": 15, "disagree": 3, "too_close_to_tell": 3}, "mean_difference": 0.217, "mean_absolute_difference_as_percent_of_the_mean_size": 106.8, "mean_absolute_difference_in_changes_between_members_as_percent_of_their_mean_size": 28.3}}}, {"quantity": "the mean surface stress, in N/m", "methods_and_checks": ["Single points, in VASP unless another code is named, on r²SCAN+rVV10 structures that the learned potential PET-MAD searched, at 0 K with static nuclei. One-shot HSE06 is HSE06's energy and levels on r²SCAN+rVV10's orbitals, without self-consistency. It hasn't been checked against measurements. A search with twice the effort, from another seed, found a lower form, by over 0.02 J/m², in 3 of 34 films with an ending or moved ions that keep their phase. The largest gain was 0.09 J/m², or 8% of their mean surface energy. The records give the forms so found, but a film with no such start may have missed as much."], "members": [{"member": "monoclinic (P2₁/c), (-101)", "r²SCAN+rVV10": 1.42}, {"member": "monoclinic (P2₁/c), (011)", "r²SCAN+rVV10": -0.03}, {"member": "monoclinic (P2₁/c), (110)", "r²SCAN+rVV10": 0.88}, {"member": "polar orthorhombic (Pca2₁), (011)", "note": "A film that we count as having left this phase is 0.34 J/m² lower in r²SCAN+rVV10. Its faces have over 11 μC/cm² of uncancelled charge. Any faces with which it leaves its phase are passed over, so its faces needn't be those that it has at other thicknesses. The bare film that its change counts from is only metastable, 0.36 J/m² over one that has left the phase, in r²SCAN+rVV10."}, {"member": "polar orthorhombic (Pca2₁), (101)", "note": "A film that we count as having left this phase is 0.02 J/m² lower in r²SCAN+rVV10. Its faces have over 11 μC/cm² of uncancelled charge. The bare film that its change counts from is only metastable, 0.27 J/m² over one that has left the phase, in r²SCAN+rVV10."}, {"member": "polar orthorhombic (Pca2₁), (110)", "r²SCAN+rVV10": -1.28}, {"member": "tetragonal (P4₂/nmc), (100)", "note": "A film that we count as having left this phase is 0.30 J/m² lower in r²SCAN+rVV10. Any faces with which it leaves its phase are passed over, so its faces needn't be those that it has at other thicknesses.", "r²SCAN+rVV10": 2.72}, {"member": "tetragonal (P4₂/nmc), (112)", "note": "A film that we count as having left this phase is 0.02 J/m² lower in r²SCAN+rVV10. The bare film that its change counts from is only metastable, 0.30 J/m² over one that has left the phase, in r²SCAN+rVV10.", "r²SCAN+rVV10": 2.94}]}, {"quantity": "the vacuum's level beside the polarisation's negative face, over that beside its positive one, in eV", "methods_and_checks": ["Single points, in VASP unless another code is named, on r²SCAN+rVV10 structures that the learned potential PET-MAD searched, at 0 K with static nuclei. One-shot HSE06 is HSE06's energy and levels on r²SCAN+rVV10's orbitals, without self-consistency. It hasn't been checked against measurements. A search with twice the effort, from another seed, found a lower form, by over 0.02 J/m², in 3 of 34 films with an ending or moved ions that keep their phase. The largest gain was 0.09 J/m², or 8% of their mean surface energy. The records give the forms so found, but a film with no such start may have missed as much."], "members": [{"member": "polar orthorhombic (Pca2₁), (011)", "note": "A film that we count as having left this phase is 0.34 J/m² lower in r²SCAN+rVV10. Its faces have over 11 μC/cm² of uncancelled charge. Any faces with which it leaves its phase are passed over, so its faces needn't be those that it has at other thicknesses. The bare film that its change counts from is only metastable, 0.36 J/m² over one that has left the phase, in r²SCAN+rVV10.", "r²SCAN+rVV10": 1.19, "r²SCAN": 1.19, "PBEsol": 1.07, "LDA": 1.07}, {"member": "polar orthorhombic (Pca2₁), (101)", "note": "A film that we count as having left this phase is 0.02 J/m² lower in r²SCAN+rVV10. Its faces have over 11 μC/cm² of uncancelled charge. The bare film that its change counts from is only metastable, 0.27 J/m² over one that has left the phase, in r²SCAN+rVV10.", "r²SCAN+rVV10": 2.94, "r²SCAN": 2.95, "PBEsol": 2.73, "LDA": 2.7}], "agreement": {"margin": 0.05, "all methods": {"on_each_member's_sign": {"agree": 2, "disagree": 0}, "on_each_pair's_order": {"agree": 1, "disagree": 0}}, "r²SCAN against r²SCAN+rVV10": {"on_each_member's_sign": {"agree": 2, "disagree": 0}, "on_each_pair's_order": {"agree": 1, "disagree": 0}, "mean_difference": 0.005, "mean_absolute_difference_as_percent_of_the_mean_size": 0.2, "mean_absolute_difference_in_changes_between_members_as_percent_of_their_mean_size": 0.6}, "PBEsol against r²SCAN+rVV10": {"on_each_member's_sign": {"agree": 2, "disagree": 0}, "on_each_pair's_order": {"agree": 1, "disagree": 0}, "mean_difference": -0.165, "mean_absolute_difference_as_percent_of_the_mean_size": 8.0, "mean_absolute_difference_in_changes_between_members_as_percent_of_their_mean_size": 5.1}, "LDA against r²SCAN+rVV10": {"on_each_member's_sign": {"agree": 2, "disagree": 0}, "on_each_pair's_order": {"agree": 1, "disagree": 0}, "mean_difference": -0.18, "mean_absolute_difference_as_percent_of_the_mean_size": 8.7, "mean_absolute_difference_in_changes_between_members_as_percent_of_their_mean_size": 6.9}}}, {"quantity": "the polar shift in the film's middle, as a percentage of the crystal's", "methods_and_checks": ["Single points, in VASP unless another code is named, on r²SCAN+rVV10 structures that the learned potential PET-MAD searched, at 0 K with static nuclei. One-shot HSE06 is HSE06's energy and levels on r²SCAN+rVV10's orbitals, without self-consistency. It hasn't been checked against measurements. A search with twice the effort, from another seed, found a lower form, by over 0.02 J/m², in 3 of 34 films with an ending or moved ions that keep their phase. The largest gain was 0.09 J/m², or 8% of their mean surface energy. The records give the forms so found, but a film with no such start may have missed as much."], "members": [{"member": "polar orthorhombic (Pca2₁), (011)", "note": "A film that we count as having left this phase is 0.34 J/m² lower in r²SCAN+rVV10. Its faces have over 11 μC/cm² of uncancelled charge. Any faces with which it leaves its phase are passed over, so its faces needn't be those that it has at other thicknesses. The bare film that its change counts from is only metastable, 0.36 J/m² over one that has left the phase, in r²SCAN+rVV10.", "r²SCAN+rVV10": 62.0}, {"member": "polar orthorhombic (Pca2₁), (101)", "note": "A film that we count as having left this phase is 0.02 J/m² lower in r²SCAN+rVV10. Its faces have over 11 μC/cm² of uncancelled charge. The bare film that its change counts from is only metastable, 0.27 J/m² over one that has left the phase, in r²SCAN+rVV10.", "r²SCAN+rVV10": 44.0}, {"member": "polar orthorhombic (Pca2₁), (110)", "r²SCAN+rVV10": 91.0}]}]}